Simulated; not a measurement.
{"property": "XPS core-level shifts at a defect", "host": "zinc-blende ZnS", "formula": "ZnS", "space_group": "F-43m", "defect": "Ag on a site of Zn next to Cl on a site of S", "symbol": "Ag_Zn–Cl_S(0)", "charge": 0, "series": ["Core-level shifts of Ag in zinc-blende ZnS", "Core-level shifts of Cl in zinc-blende ZnS", "Core-level shifts of the host's atoms around a guest on a site of Zn next to Cl on a site of S in zinc-blende ZnS"], "method": "Every value is calculated by DFT, and not measured, in the plane-wave PAW program VASP 6.6.1. The cell has 216 sites, on a lattice from r²SCAN in our DFT code, with one mean-value k-point, a cutoff of 320 eV, a finer grid for the density than usual and the PAW files Ag, Cl_GW, S_GW and Zn. The start is the lowest state of this charge in an earlier search of many sites, shapes and spins, in r²SCAN and HSE06. Its relaxation is in the meta-GGA r²SCAN, as a closed shell. That state's bonds, charges and core levels are used to choose at most three atoms, within 5.5 Å of the defect. On that structure, r²SCAN, the screened hybrid HSE06 and the GGA PBEsol give each one's binding energy as the difference of two total energies (ΔSCF), without and with a whole core hole. Its electron leaves the cell, the valence electrons relax, and the atoms and the other core electrons are held. The hole has no spin, and there is no spin–orbit coupling. Such an energy holds a constant of the PAW file, so only its shift is given, from a reference in the same supercell. Our own code aligns each cell with the perfect one by its far atoms' core levels, and takes out the potential of a charged defect's images, as Kumagai and Oba's point charges (Phys. Rev. B 89, 195205) in the crystal's calculated static permittivity. Bader charges are from critic2, with the smooth valence density summed in the whole density's basins, so they can differ from all-electron ones. The warm-ups start from neutral atoms' density, which in a charged cell draws a harmless warning from VASP's mixer (BRMIX).", "definitions": "A positive shift is to a higher binding energy. It's that between two peaks of one sample, with one Fermi level, in the limit of few defects. A defect that moves the Fermi level also moves all the peaks together, which isn't counted. A charged defect's own potential is counted, with no screening by free carriers or by a nearby defect of the other sign. The initial-state part is from the Kohn–Sham core level in the ground state, and the screening part is the rest, which is negative where the electrons screen the hole better than at the reference. The final state is the one that an SCF with a closed shell reached, and there are no satellites, widths or intensities. Few atoms lie beside a dilute defect, so a shift doesn't show that its peak could be seen. A small v is a vacancy.", "lab_check": "This method missed its lab check, whose mark was a mean miss of 25%. On 36 shifts of a host's atom with one or two known bonds changed, r²SCAN's mean miss was 0.63 eV, or 56% of the measured shifts' mean size (59% in HSE06 and 52% in PBEsol). Of the 34 that were measured at 0.3 eV or more, it gave 33 the right sign and 1 almost no shift, but it gave the smaller shift of Si–H in silicon the wrong sign. All are lines of O, C, Si, Ge or As, so no metal's line was checked, and none was measured at a lone defect in a bulk crystal. They are of the same bond at a surface, at an interface or in a film, where its strain, screening and charge differ. Our shift was too large in 13 of the 14 where our defect was charged (mostly O–H), and too small in 15 of the 22 where it was neutral. On 6 shifts between two forms of a guest, mostly in heavily doped or implanted samples, r²SCAN's mean miss was 2.55 eV (89%), with every sign right. Most of that miss is from two shifts in SiO₂ between forms of opposite charge, which it made about 2.5 times too large.", "known_error": "In our tests in r²SCAN, a cell about twice as large moved 35 shifts at 16 charged defects by a mean 0.02 eV (1.5% of their mean size) and at most 0.08, and 12 shifts at 6 neutral ones by a mean 0.04 eV (6%) and at most 0.15, at a deep defect in silicon. A cutoff of 600 eV with harder PAW files for the light elements moved 20 shifts by a mean 0.01 eV (0.7%). Like atoms' core levels in the perfect cells differ by up to 0.04 eV, and mostly by under 0.01, so a shift of under 0.1 eV means little. Searching 61 defects again, with three times the random moves, found a lower state at 7 of their 183 stable charges (4%).", "notes": ["In our tests on a few gas molecules, the frozen core of this PAW file for S made S 2p shifts about 6% larger than all-electron ΔSCF's in PySCF."], "lines": [{"line": "Ag 3d", "atom": "Ag1", "which": "the defect's own Ag", "neighbours_in_r²SCAN": "3 S at 2.44 Å and 1 Cl at 2.83 Å", "Bader_charge_in_r²SCAN_e": 0.38, "against": "the line of Ag_Zn(-1) in the same crystal", "shift_eV": {"r²SCAN": 0.7, "HSE06": 0.72, "PBEsol": 0.65}, "agreement_between_methods": "The three methods agree on the sign. They span 0.07 eV, or 10% of their mean size.", "parts_in_r²SCAN_eV": {"initial_state": 0.58, "screening": 0.12}, "alignment_and_images_included_in_r²SCAN_eV": 0.28, "reference_sites_in_r²SCAN": [{"neighbours": "4 S at 2.49 Å", "Bader_charge_e": 0.37}]}, {"line": "Cl 2p", "atom": "Cl2", "which": "the defect's own Cl", "neighbours_in_r²SCAN": "3 Zn at 2.47 Å and 1 Ag at 2.83 Å", "Bader_charge_in_r²SCAN_e": -0.64, "against": "the line of Cl_S(+1) in the same crystal", "shift_eV": {"r²SCAN": -0.56, "HSE06": -0.58, "PBEsol": -0.53}, "agreement_between_methods": "The three methods agree on the sign. They span 0.05 eV, or 9% of their mean size.", "parts_in_r²SCAN_eV": {"initial_state": -0.59, "screening": 0.03}, "alignment_and_images_included_in_r²SCAN_eV": -0.26, "reference_sites_in_r²SCAN": [{"neighbours": "4 Zn at 2.56 to 2.57 Å", "Bader_charge_e": -0.66}]}, {"line": "S 2p", "atom": "S4", "which": "the S whose bonds the defect changes most, or one of several such, which is on or near a site of its own, 2.4 Å from the nearest part of the defect", "neighbours_in_r²SCAN": "3 Zn at 2.28 to 2.30 Å and 1 Ag at 2.44 Å", "Bader_charge_in_r²SCAN_e": -0.9, "against": "the line of S in the perfect crystal", "shift_eV": {"r²SCAN": -0.42, "HSE06": -0.42, "PBEsol": -0.37}, "agreement_between_methods": "The three methods agree on the sign. They span 0.05 eV, or 12% of their mean size.", "parts_in_r²SCAN_eV": {"initial_state": -0.42, "screening": 0.0}, "alignment_and_images_included_in_r²SCAN_eV": 0.02, "reference_sites_in_r²SCAN": [{"neighbours": "4 Zn at 2.33 Å", "Bader_charge_e": -0.94}]}], "structure_in_r²SCAN": {"shape": "One Ag lies on a 4-fold site of Zn, with 3 S at 2.44 Å and 1 Cl at 2.83 Å. One Cl lies on a 4-fold site of S, with 3 Zn at 2.47 Å and 1 Ag at 2.83 Å. Those two atoms are 2.83 Å apart.", "largest_force_eV_per_Å": 0.02, "triplet_above_the_closed_shell_at_this_structure_and_k_point_eV": 3.0, "nearest_and_most_shifted_atoms": {"columns": "atom, x, y and z (Å from the defect's middle), Bader charge (e), and initial-state shift (eV; Ag 3d, Cl 2p, S 2p and Zn 2p) from its own site in the perfect crystal, or for one of the defect's own atoms from its reference", "rows": ["Ag1 0.817 -0.819 0.817 +0.38 +0.58", "Cl2 -0.817 0.819 -0.817 -0.64 -0.59", "S3 -0.826 -2.087 2.091 -0.90 -0.41", "S4 2.091 -2.088 -0.826 -0.90 -0.42", "S5 2.088 0.826 2.087 -0.90 -0.41", "Zn6 0.758 2.166 -2.162 +0.97 +0.28", "Zn7 -2.165 2.164 0.757 +0.97 +0.28", "Zn8 -2.165 -0.758 -2.162 +0.97 +0.28", "Zn9 3.354 -3.352 0.620 +0.94 -0.17", "Zn10 0.619 -3.350 3.357 +0.94 -0.17", "Zn11 3.352 -0.617 3.353 +0.94 -0.17", "S12 -3.414 0.713 -3.412 -0.94 +0.13", "S13 -0.711 3.416 -3.414 -0.94 +0.13", "S14 -3.414 3.417 -0.711 -0.94 +0.13", "S15 2.004 0.688 -3.399 -0.94 +0.10", "S16 -0.687 3.401 2.005 -0.94 +0.10"]}, "references": {"Ag_Zn(-1)": "One Ag lies on a 4-fold site of Zn, with 4 S at 2.49 Å.", "Cl_S(+1)": "One Cl lies on a 4-fold site of S, with 4 Zn at 2.56 to 2.57 Å."}, "primitive_cell_Å": ["2.6951 -2.6951 0.0000", "-2.6951 0.0000 -2.6951", "2.6951 2.6951 0.0000"], "supercell_matrix": [[-3, 0, 3], [-3, 0, -3], [-3, -6, -3]], "nearest_image_Å": 16.2}, "run_times": ["r²SCAN relaxation in VASP, with core levels and a triplet's single point, 3 runs (216 atoms): 1,260 to 1,626 s each on 16 vCPUs (AMD EPYC, Intel Xeon).", "r²SCAN relaxation of the perfect cell in VASP, with core levels (216 atoms): 794 s on 16 vCPUs (Intel Xeon).", "r²SCAN single point in VASP, and its Bader charges in critic2, 4 runs (216 atoms): 1,055 to 1,462 s each on 16 vCPUs (AMD EPYC, Intel Xeon).", "r²SCAN single points without a core hole and with each, in VASP, from a semilocal warm-up, 4 runs (216 atoms): 948 to 2,878 s each on 16 vCPUs (AMD EPYC).", "HSE06 single point without a core hole, in VASP, from a semilocal warm-up, 4 runs (216 atoms): 3,225 to 4,868 s each on 16 vCPUs (AMD EPYC, Intel Xeon).", "HSE06 single point with a core hole, in VASP, from a semilocal warm-up, 6 runs (216 atoms): 3,399 to 5,497 s each on 16 vCPUs (AMD EPYC, Intel Xeon).", "PBEsol single points without a core hole and with each, in VASP, from a semilocal warm-up, 4 runs (216 atoms): 1,078 to 1,756 s each on 16 vCPUs (AMD EPYC).", "PBEsol single point without a core hole, in VASP, from a semilocal warm-up (216 atoms): 475 s on 16 vCPUs (AMD EPYC)."]}